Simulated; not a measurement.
{"formula": "Ti3InH", "space_group": "Pm-3m", "property": "orbital make-up of the electronic states", "method": {"name": "r²SCAN, with Löwdin's projections of the states", "program": "our DFT code", "known_error": "In our tests on 61 crystals, our DFT code and VASP agreed within 0.05 eV on a centre and 1 point on a share nine times in ten, but another choice of orbitals often changes a share by 10 to 60% of itself, and typically moves a centre by 0.1 eV, or by 0.3 for an early metal's d and 0.7 for a metal's p."}, "notes": ["Our DFT code projects the states on free atoms' orbitals, made orthogonal by Löwdin's method, and our own script averages over energy, so counts and shares are approximate.", "A shell's centre is the mean energy of the middle 80% of its filled states, over all its element's atoms, and its marks are the means around their 10% and 90% points. Its count includes its share of the bonds, so a formally empty shell has one too.", "Energies are from the Fermi level, and states are counted down to −12 eV, or −17 for Ti 3d, In 5s and In 5p. A shell may have gaps between its marks, so its centre is a mean and needn't be a level. Weight in a distant band can pull a mark far out, and the centre too.", "Densities of states are of both spins, and are converged to about 5%, except beside narrow peaks and in dips. Those at the Fermi level are averaged over about 0.1 eV, so beside a steep edge they take in its tail.", "The rest of the states lies in shells that aren't named, such as most elements' outer s, or in no orbital, as between the atoms. Most metals' empty p shells aren't projected on, so their neighbours' counts and shares take in part of that weight.", "These states are calculated without spin–orbit coupling, which would split In 5p."], "caution": "The crystal's structure or ground state is in some doubt; see the notes after the results.", "structure": {"cell": {"a": 4.176}, "sites": [["Ti", "3c", 0, 0.5, 0.5], ["In", "1a", 0, 0, 0], ["H", "1b", 0.5, 0.5, 0.5]], "relaxed_in": "r²SCAN", "starting_structure": "a calculated one, made by putting other elements into a structure from the Materials Project or the Crystallography Open Database and relaxing it with the learned potential PET-OMat"}, "values": {"filled_shells": {"Ti 3d": {"electrons_per_atom": 3.0, "centre_eV": -1.41, "lower_mark_eV": -4.5, "upper_mark_eV": -0.3}, "In 5s": {"electrons_per_atom": 1.2, "centre_eV": -6.43, "lower_mark_eV": -7.7, "upper_mark_eV": -4.9}, "In 5p": {"electrons_per_atom": 2.8, "centre_eV": -2.51, "lower_mark_eV": -4.5, "upper_mark_eV": -1.1}, "H 1s": {"electrons_per_atom": 1.2, "centre_eV": -6.79, "lower_mark_eV": -8.1, "upper_mark_eV": -5.0}}, "states_at_the_fermi_level_per_eV_per_atom": 0.86, "mean_states_per_eV_per_atom_in_ranges_from_the_fermi_level": {"−1.5 to 0 eV": 0.83, "−0.3 to 0 eV": 0.65, "0 to 0.3 eV": 0.94, "0 to 1.5 eV": 0.77}, "shares_at_the_fermi_level_percent": {"Ti 3d": 86, "In 5p": 7, "the rest": 7}, "states_at_the_fermi_level_per_eV_per_atom_of_its_element": {"Ti 3d": 1.23, "In 5s": 0.008, "In 5p": 0.31, "H 1s": 0.005}}, "ground_state": {"method": "r²SCAN", "program": "our DFT code", "energy_above_hull_meV_per_atom": 0, "magnetic_order": "antiferromagnetic"}, "notes_on_the_results": {"notes": ["Within 1.5 eV of the Fermi level the density of states, per eV and atom and averaged over about 0.1 eV, is highest (1.42) at −1.00 eV. It stays above half of that from −1.23 to −0.58 eV. Within 1.5 eV of the Fermi level it is lowest (0.21) at +0.95 eV.", "The remaining notes are on the crystal's structure and ground state.", "DFT often gives a metal weak moments that the real one lacks, so this one's may not be real.", "In its magnetic order, a distortion strains the crystal by up to 2.4%, which is averaged out in the structure that is given."]}, "run_times": {"this_property": ["Our DFT code, r²SCAN single point with density of states (10 atoms, 405 k-points, 2,048-point k-mesh for the density of states, spin-polarised): 42 s on 16 vCPUs (Intel Xeon)."]}}